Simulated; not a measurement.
{"formula": "PCl5", "space_group": "P4/n", "property": "spin–orbit splittings at the band edges", "method": {"name": "r²SCAN with spin–orbit coupling", "program": "dft", "known_error": "In our tests on 11 semiconductors with no atom heavier than tellurium, r²SCAN's split-off energies were typically 5% under the measured ones (in Carrier and Wei, arXiv:cond-mat/0403409), while its gaps are usually too narrow, and its spin splittings have had only one test against measurement (Sakano et al., arXiv:1205.3005)."}, "notes": ["The bands, and so the gap, were made self-consistent with spin–orbit coupling, with no atom moved.", "The crystal has an inversion, which with time reversal keeps every level twofold, so no band's spins are split.", "The remaining notes are on the crystal's structure and ground state.", "A real form can lie above another if it is made at high pressure or temperature. DFT can also misrank two forms, as r²SCAN puts rutile above anatase, and hcp Co above bcc.", "In a crystal of molecules, the gap in r²SCAN+rVV10 was typically 35 to 45% narrower than by G₀W₀ in our tests."], "values": {"r²SCAN_gap_without_the_coupling_eV": 2.18, "r²SCAN_gap_with_the_coupling_eV": 2.18, "valence_top_at": "Γ", "conduction_bottom_at": "Γ", "valence_spin_splitting_meV": 0, "valence_spin_splitting_coefficient_α_eV_Å": 0, "conduction_spin_splitting_meV": 0, "conduction_spin_splitting_coefficient_α_eV_Å": 0}, "structure": {"origin_choice": 2, "cell": {"a": 9.059, "c": 7.504}, "sites": [["P", "2a", 0.25, 0.75, 0], ["P", "2c", 0.25, 0.25, 0.3822], ["Cl", "2c", 0.25, 0.25, 0.0972], ["Cl", "2c", 0.25, 0.25, 0.675], ["Cl", "8g", 0.0268, 0.1686, 0.3865], ["Cl", "8g", 0.0811, 0.7998, 0.1493]], "relaxed_in": "r²SCAN+rVV10", "starting_structure": "a measured one from the Crystallography Open Database"}, "ground_state": {"method": "r²SCAN+rVV10", "program": "dft", "energy_above_hull_meV_per_atom": 8, "magnetic_order": "none"}, "notes_on_the_results": {"notes": ["Without the coupling, neither edge is a threefold level that lies clear of the other bands, so no split-off energy is given.", "The remaining notes are on the crystal's structure and ground state.", "The crystal lies 8 meV per atom above another structure of this formula, one from the Materials Project in space group C2/m, made of separate Cl, PCl₄ and PCl₆ groups."]}, "run_times": {"this_property": ["r²SCAN single point (24 atoms, 3×3×3 k-mesh): 21 s on 4 vCPUs (Intel Xeon).", "r²SCAN single point (24 atoms, 72 k-points): 7 s on 16 vCPUs (AMD EPYC).", "r²SCAN single point with band energies, 2 runs (24 atoms, 3×3×3 k-mesh): 4 s (bands at 12 k-points) and 7 s (bands at 30 k-points) on 16 vCPUs (AMD EPYC).", "r²SCAN+SOC single point with band energies (24 atoms, 3×3×3 k-mesh, with a search for the band edges over many further k-points): 14 s on 16 vCPUs (AMD EPYC).", "Together these used 9.9 vCPU-minutes."]}}